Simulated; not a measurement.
{"formula": "AcPaS4", "space_group": "P4/mmm", "property": "refractive index and optical absorption", "method": {"name": "r²SCAN+rVV10 by independent particles, moved to HSE06's gap, without excitons, local fields, phonons or spin–orbit coupling", "program": "dft", "known_error": "In our tests on 54 crystals with direct gaps over 1.2 eV, it missed the refractive index measured below the gap by 3% on average, while Abbe numbers were about a quarter too high, and absorption near the edge was often only half the measured."}, "notes": ["The onsets share the error of HSE06's gap. In our three tests on gaps that end in an empty f level, HSE06 without spin–orbit coupling lay 0 to 1.1 eV above the measured optical gap.", "Coordinates of k are in the reciprocal axes of the conventional cell.", "The remaining notes are on the crystal's structure and ground state.", "Few compounds of Pa have been made, so a missing competing phase is likelier than usual.", "With spin–orbit coupling a gap in r²SCAN+rVV10 is usually too narrow, so it needn't be nearer the real one than the gap without."], "caution": "Some of these results are doubtful; see the notes after them.", "values": {"refractive_index_at_long_wavelengths": 2.82, "electronic_permittivity": 7.96, "refractive_index_at_589_nm": 3.39, "refractive_index_at_589_nm_by_polarisation": {"across c": 3.5, "along c": 3.17}, "birefringence_at_long_wavelengths": 0.109, "birefringence_at_589_nm": 0.329, "abbe_number": null, "onset_of_direct_absorption_at_1_per_μm_eV": 2.11, "onset_above_band_gap_eV": 0.79, "onset_of_direct_absorption_at_10_per_μm_eV": 2.31, "direct_absorption_at_589_nm_per_μm": 0.95, "efficiency_of_an_ideal_solar_cell_0.5_μm_thick_by_direct_absorption_percent": 14.8}, "structure": {"cell": {"a": 4.68, "c": 6.83}, "sites": [["Ac", "1a", 0, 0, 0], ["Pa", "1d", 0.5, 0.5, 0.5], ["S", "4i", 0, 0.5, 0.2748]], "relaxed_in": "r²SCAN+rVV10", "starting_structure": "a calculated one from the Alexandria database"}, "ground_state": {"method": "r²SCAN+rVV10", "program": "dft", "energy_above_hull_meV_per_atom": 24, "magnetic_order": "none"}, "notes_on_the_results": {"notes": ["Every transition is moved up by 0.76 eV, which makes the least direct gap 1.52 eV, as in HSE06. The band gap in HSE06 is 1.33 eV, and without phonons nothing is absorbed between the two.", "The transition across r²SCAN+rVV10's least direct gap, at a point near k = (0.5, 0.5, 0.23), is forbidden or nearly so: its Kane energy 2|p|²/m is under 0.01 eV. No transition at that point up to 3.0 eV higher has a mean Kane energy of 1 eV.", "Direct absorption that is under 1 per μm, but can still matter in a thick piece, begins at the least direct gap of 1.52 eV.", "Some polarisation reaches 1 per μm at 2.08 eV, and at 2.20 eV all of them do, a spread of 0.12 eV. By axis, it is first reached at 2.08 eV across c and 2.20 eV along c.", "Up to 9 eV, the mean ε₂, smoothed by 0.1 eV, has peaks of 9.5 at 3.0 eV, 5.9 at 5.5 eV and 9.3 at 8.0 eV.", "Light of 589 nm lies above the direct gap, so the index there is the real part of a complex one, which we haven't tested and which can change fast with the wavelength. The mean index rises by 0.4522 from 656 to 486 nm, for an Abbe number of 5.3, which doesn't count, since the crystal absorbs at or near those wavelengths.", "Sunlight (AM1.5G) offers 35.3 mA/cm² above the band gap of 1.33 eV, of which a film 500 nm thick on a mirror, with no reflection at its front, absorbs 15.9 by direct transitions. With only the radiative loss of a perfect absorber with that gap, a film's efficiency would be 14.8%. That is as uncertain as the absorption near the edge.", "The shift exceeds the gap that it corrects, so the strength of the absorption near the edge is uncertain. If p, d or f levels of Pa form a band edge, spin–orbit coupling mixes them, which can brighten a weak or forbidden transition, though not one that parity forbids, and can shrink the spread between polarisations. r²SCAN+rVV10 misplaces the f levels of Pa, so the transitions from or to them are unreliable.", "Spin–orbit coupling, which is left out, narrows the least direct gap by 0.14 eV, and may move the onsets by as much.", "The remaining notes are on the crystal's structure and ground state.", "At its size, the gap in r²SCAN+rVV10 is typically 20 to 40% too narrow, by our tests, and can be under half the real one."]}, "run_times": {"this_property": ["HSE06 single point with band energies (6 atoms, 108 k-points, bands at 6 k-points): 3.3 min on 16 vCPUs (AMD EPYC).", "r²SCAN+rVV10 single point with independent-particle optics, 2 runs (6 atoms, 216 k-points): 22 s (1 k-point for the optics, 34 empty bands) and 2.0 min (52 empty bands, k·p interpolation between the k-points) on 4 vCPUs (AMD EPYC).", "Together these used 63 vCPU-minutes."]}}